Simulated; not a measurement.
{"formula": "Sc6GeS3", "space_group": "P2_1/m", "property": "electric field gradients and quadrupole couplings", "method": {"name": "r²SCAN", "program": "dft", "known_error": "In our tests on 74 crystals, 83 quadrupole couplings of various elements lay typically 10% from the measured ones, and within 25% four times in five, though small ones can be far off."}, "notes": ["The gradients are for atoms at rest. Vzz is the tensor's principal value of largest size. A coupling is the size of eQVzz/h, for the isotope's tabulated quadrupole moment Q (Stone, IAEA, INDC(NDS)-0833, 2021). A site's number counts its element's sites in the structure's order."], "caution": "Some of these results are doubtful; see the notes after them.", "structure": {"cell": {"a": 10.771, "b": 3.703, "c": 10.972, "beta": 114.98}, "sites": [["Sc", "2e", 0.0428, 0.25, 0.4069], ["Sc", "2e", 0.2564, 0.25, 0.7676], ["Sc", "2e", 0.4133, 0.25, 0.5754], ["Sc", "2e", 0.4536, 0.25, 0.1286], ["Sc", "2e", 0.7768, 0.25, 0.719], ["Sc", "2e", 0.9078, 0.25, 0.0626], ["Ge", "2e", 0.7779, 0.25, 0.4327], ["S", "2e", 0.0268, 0.25, 0.7686], ["S", "2e", 0.4039, 0.25, 0.3386], ["S", "2e", 0.6576, 0.25, 0.0499]], "relaxed_in": "r²SCAN", "starting_structure": "a calculated one from the Alexandria database"}, "values": {"sites": {"Sc1": {"Vzz_1e21_V_per_m2": 1.5, "asymmetry": 0.12, "Vzz_axis": "at 68° to its shortest bond (to S)", "isotope": "45Sc", "quadrupole_coupling_size_MHz": 7.98, "highest_NQR_line_MHz": 1.71}, "Sc2": {"Vzz_1e21_V_per_m2": -1.4, "asymmetry": 0.33, "Vzz_axis": "at 23° to its shortest bond (to S)", "isotope": "45Sc", "quadrupole_coupling_size_MHz": 7.47, "highest_NQR_line_MHz": 1.58}, "Sc3": {"Vzz_1e21_V_per_m2": -1.65, "asymmetry": 0.6, "Vzz_axis": "at 49° to its shortest bond (to S)", "isotope": "45Sc", "quadrupole_coupling_size_MHz": 8.78, "highest_NQR_line_MHz": 1.81}, "Sc4": {"Vzz_1e21_V_per_m2": 2.82, "asymmetry": 0.02, "Vzz_axis": "at 60° to its shortest bond (to S)", "isotope": "45Sc", "quadrupole_coupling_size_MHz": 15.0, "highest_NQR_line_MHz": 3.22}, "Sc5": {"Vzz_1e21_V_per_m2": 2.43, "asymmetry": 0.94, "Vzz_axis": "at 82° to its shortest bond (to S)", "isotope": "45Sc", "quadrupole_coupling_size_MHz": 13.0, "highest_NQR_line_MHz": 2.51}, "Sc6": {"Vzz_1e21_V_per_m2": 1.96, "asymmetry": 0.78, "Vzz_axis": "at 68° to its shortest bond (to S)", "isotope": "45Sc", "quadrupole_coupling_size_MHz": 10.4, "highest_NQR_line_MHz": 2.09}, "Ge": {"Vzz_1e21_V_per_m2": -6.4, "asymmetry": 0.45, "isotope": "73Ge", "quadrupole_coupling_size_MHz": 30.4, "highest_NQR_line_MHz": 4.98}, "S1": {"Vzz_1e21_V_per_m2": -0.91, "asymmetry": 0.65, "isotope": "33S", "quadrupole_coupling_size_MHz": 1.54, "highest_NQR_line_MHz": 0.82}, "S2": {"Vzz_1e21_V_per_m2": -0.62, "asymmetry": 0.71, "isotope": "33S", "quadrupole_coupling_size_MHz": 1.05, "highest_NQR_line_MHz": 0.566}, "S3": {"Vzz_1e21_V_per_m2": 1.33, "asymmetry": 0.19, "isotope": "33S", "quadrupole_coupling_size_MHz": 2.24, "highest_NQR_line_MHz": 1.12}}}, "ground_state": {"method": "r²SCAN", "program": "dft", "energy_above_hull_meV_per_atom": 57, "magnetic_order": "none"}, "notes_on_the_results": {"notes": ["At Ge, S1, S2 and S3, a coarser mesh of k-points may change the gradient by up to a quarter, or by 0.04 × 10²¹ V/m² where it is small.", "Where the asymmetry is near 1, Vzz's sign and axis say little."]}, "run_times": {"this_property": ["r²SCAN single point with electric field gradients, 2 runs (20 atoms): 21 s (216 k-points) and 40 s (480 k-points) on 16 vCPUs (AMD EPYC)."]}}